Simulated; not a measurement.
{"formula": "Li2Ba2SbAs", "space_group": "P-6m2", "property": "point defect", "of": {"defect": "Ba vacancy"}, "method": {"name": "r²SCAN+rVV10 supercell at one k-point, searched from several starting structures in PBEsol, corrected for its size, and set against HSE06's band edges", "program": "VASP 6.6.1, with our DFT code for the band edges and the permittivity, and pydefect 0.10.1 for the correction", "known_error": "This sort of defect wasn't checked systematically, but donors' levels deeper than 0.1 eV were 0.4 eV from measured ones on average, and anion vacancies' 0.6 eV, and localised holes were up to 0.8 eV too deep; formation energies were 0.5 eV off for Schottky and Frenkel pairs, nearly all in halides, and a like calculation of neutral oxygen vacancies was 0.8 eV off."}, "notes": ["Charges from +4 to −2 were calculated, in a supercell of 48 atoms whose images lie 9.5 Å apart. There, at one mean-value k-point, away from Γ, VASP relaxed 27 defect structures with PBEsol, and then, with r²SCAN+rVV10, the best at each charge that the defect held. A relaxation stops, often at its first step in the second functional, once it is predicted to gain under 4 meV more in the first or 8 meV in the second, and that gain is counted. One that runs out of steps may have up to 50 meV left. The size correction (after Kumagai and Oba) uses a static permittivity of 17 to 29 by axis.", "At a charge of 0 or above, the vacancy's holes can bond the anions around it in many ways. So further starting structures brought those anions together, or moved one towards the empty site. The most promising new structures, if any, were also relaxed in r²SCAN+rVV10, and count where it finds them clearly lower. A still lower one isn't ruled out.", "Only the nearest neighbours are listed, so longer bonds may be left out.", "The remaining notes are on the crystal's structure and ground state.", "Without spin–orbit coupling, a narrow gap in r²SCAN+rVV10 of a compound of Sb, Te, Hg or Tl can be too wide as well as too narrow.", "With spin–orbit coupling a gap in r²SCAN+rVV10 is usually too narrow, so it needn't be nearer the real one than the gap without."], "caution": "Some of these results are doubtful; see the notes after them.", "structure": {"cell": {"a": 4.76, "c": 8.955}, "sites": [["Li", "1a", 0, 0, 0], ["Li", "1d", "1/3", "2/3", 0.5], ["Ba", "2i", "2/3", "1/3", 0.2402], ["Sb", "1b", 0, 0, 0.5], ["As", "1c", "1/3", "2/3", 0]], "relaxed_in": "r²SCAN+rVV10", "starting_structure": "a calculated one from the Open Quantum Materials Database"}, "values": {"host_band_gap_eV": 1.34, "stable_charges": [0, -1, -2], "further_charges_may_be_stable": true, "transition_levels": [{"charges": "0/-1", "above_valence_band_eV": null, "below_conduction_band_eV": null}, {"charges": "-1/-2", "above_valence_band_eV": 0.48, "below_conduction_band_eV": 0.87, "kind": "hole localised at the defect"}], "formation_energy_with_fermi_level_at_valence_band_top_eV": {"0": null, "-1": 2.08, "-2": 2.56}, "formation_energy_with_fermi_level_in_mid_gap_eV": 1.21, "growth_for_these_energies": {"favours_the_defect": "most", "chemical_potentials_from_elements_at_0_K_eV": {"Ba": -1.88}, "in_equilibrium_with": ["the phases into which the crystal would decompose, in its place", "solid LiBaAs (structure by analogy)", "solid Li₄Ba₃As₄ from the Materials Project"]}, "opposite_growth": {"chemical_potentials_from_elements_at_0_K_eV": {"Ba": 0.0}, "in_equilibrium_with": ["the phases into which the crystal would decompose, in its place", "elemental Ba"], "adds_to_formation_energy_eV": 1.88}, "unpaired_electrons": {"-1": 1, "-2": 0}}, "ground_state": {"method": "r²SCAN+rVV10", "program": "our DFT code", "energy_above_hull_meV_per_atom": 14, "magnetic_order": "none"}, "notes_on_the_results": {"notes": ["Aligned by the mean electrostatic potential, HSE06's valence-band top lies 0.20 eV below r²SCAN+rVV10's, and its conduction-band bottom 0.12 eV above r²SCAN+rVV10's, whose gap is 1.03 eV with the supercell's settings. These values leave out spin–orbit coupling, which narrows the ground state's gap by 0.16 eV. Unless it is said below, a deep level stays put while those edges move, so its depth changes by that edge's shift.", "The level (0/−1) isn't given: a further hole may well be held like the one before it, but this method can't show how deeply. At the level (−1/−2) the hole is localised on and around one Sb (one with 6 Ba and 3 Li neighbours). Its energy is taken from the orbital that it empties, in the distorted cell with that orbital filled, since r²SCAN would spread it out, and moves with the valence-band top from r²SCAN to HSE06. In our tests holes that spread this far over their neighbours came out 0.2 to 0.3 eV too deep in a cell of the usual size. It isn't known whether the defect can turn positive.", "At a charge of −2, one Li atom nearby moves 1.0 Å towards the site, and then has 2 As at 2.61 Å, while 2 other Li atoms move 0.9 to 1.0 Å towards the site. At a charge of −1 the defect has the localised hole. 38% of its orbital is on one Sb, with 29% in all on two more Sb, up to 4.8 Å away. The first Sb's 3 bonds to Li, of 2.88 to 2.98 Å, change by between −0.07 and +0.89 Å, and its 6 bonds to Ba, of 3.52 to 3.60 Å, change by between −0.06 and +0.09 Å.", "At a charge of 0 it or the atoms near it can rearrange, but the best such structure that was found misses being stable by 0.16 eV where it comes nearest: one Li atom nearby moves 1.9 Å towards the site, and then has 2 Sb at 2.84 Å, 1 As at 2.95 Å and 2 Li at 3.38 Å, while one other Li atom moves 1.8 Å towards the site.", "These energies put the crystal 14 meV per atom above its competing phases of other formulas, which is within the functional's error, so it is taken as level with them, which narrows the chemical potentials' range or fixes them.", "The following capture's numbers are only for information, and aren't settled, since the carrier is loosely trapped, and in GaN such a one's emission came out 0.8 eV too low. At a charge of −1 the defect can capture an electron from the conduction-band bottom, which frees 0.87 eV. The atoms then move, by 7.1 amu^½ Å in mass-weighted distance, and give 0.30 eV to phonons, so the emission peaks at 0.56 eV. Of that relaxation, 0.10 eV is the correction for the cell's size, mostly for the ions' polarisation beyond it. The motion and its forces are only those within the cell. By the forces that set off that motion, the phonons' mean energy is 21 meV, and so the Huang–Rhys factor is 15. That makes the band 0.19 eV wide at half its height in the cold, and 0.30 eV at 300 K. The two states' parabolas cross 0.26 eV up, which is the classical barrier to capture without light. Any error in HSE06's gap passes into these energies.", "These further numbers aren't settled. By r²SCAN+rVV10's own states, at +4, +3, +2, +1, 0, −1 and −2, without the trapped one, (0/−1) lies 0.06 eV inside the valence band.", "These numbers aren't settled, and are only for information. With the Fermi level at the valence-band top, the formation energy came out at 2.07 eV or less at a charge of 0. A bound isn't a run's energy, but that of the next charge with a weakly bound carrier added.", "With the Fermi level at the valence-band top, the formation energy is 3.77 eV at a charge of +4, 3.48 eV at +3, 2.46 eV at +2 and 2.50 eV at +1. By these runs those charges are never stable, and in a larger cell the defect may not keep them.", "With the Fermi level less than 0.06 eV below the conduction-band bottom its energy is below zero, so it would form until it had pushed the Fermi level back."]}, "run_times": {"this_property": ["Our DFT code, r²SCAN single point, 2 runs (6 atoms): 8 s (75 k-points) and 16 s (320 k-points) on 4 vCPUs (Intel Xeon).", "Our DFT code, r²SCAN single point with band energies, 3 runs (6 atoms): from 9 s (75 k-points, bands at 18 k-points) to 17 s (75 k-points, bands at 56 k-points) on 4 vCPUs (Intel Xeon), summing to 39 s.", "Our DFT code, HSE06 single point with band energies (6 atoms, 108 k-points, bands at 1 k-point): 53 s on 16 vCPUs (Intel Xeon).", "Our DFT code, r²SCAN DFPT Γ-point phonons, permittivity and Born charges with their ground state (6 atoms, 196 k-points, further k-points of its own for the field's response): 49 s on 16 vCPUs (Intel Xeon).", "pydefect, finite-size charge corrections, 35 runs: 2 to 8 s each on 4 vCPUs, summing to 97 s.", "Its runs, timed or not, include those on the perfect crystal, and any on an element, but not those behind its hull of competing phases."]}}